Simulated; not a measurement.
{"formula": "CsHIF", "space_group": "Cm", "property": "electric field gradients and quadrupole couplings", "method": {"name": "r²SCAN+rVV10", "program": "dft", "known_error": "In our tests on 74 crystals, 83 quadrupole couplings of various elements lay typically 10% from the measured ones, and within 25% four times in five, though small ones can be far off."}, "notes": ["The gradients are for atoms at rest. Vzz is the tensor's principal value of largest size. A coupling is the size of eQVzz/h, for the isotope's tabulated quadrupole moment Q (Stone, IAEA, INDC(NDS)-0833, 2021).", "Spin–orbit coupling is left out, which can move the gradients at and beside I. In our tests it moved some heavy elements' by next to nothing, and Bi's in Bi₂Se₃ by over half.", "Our tests had no ²H.", "The remaining notes are on the crystal's structure and ground state.", "The gap of a halide in r²SCAN+rVV10 is typically 25 to 35% too narrow, by our tests.", "With spin–orbit coupling a gap in r²SCAN+rVV10 is usually too narrow, so it needn't be nearer the real one than the gap without."], "structure": {"cell": {"a": 8.419, "b": 5.62, "c": 5.076, "beta": 90.26}, "sites": [["Cs", "2a", 0, 0, 0], ["H", "2a", 0.4226, 0, 0.2653], ["I", "2a", 0.6445, 0, 0.5206], ["F", "2a", 0.3477, 0, 0.1202]], "relaxed_in": "r²SCAN+rVV10", "starting_structure": "a calculated one from the Alexandria database"}, "values": {"sites": {"Cs": {"Vzz_1e21_V_per_m2": 3.37, "asymmetry": 0.12, "isotope": "133Cs", "quadrupole_coupling_size_MHz": 0.28, "highest_NQR_line_MHz": 0.06}, "H": {"Vzz_1e21_V_per_m2": 3.17, "asymmetry": 0.03, "isotope": "2H", "quadrupole_coupling_size_MHz": 0.219, "highest_NQR_line_MHz": 0.166}, "I": {"Vzz_1e21_V_per_m2": 12.9, "asymmetry": 0.16, "Vzz_axis": "towards a neighbouring H", "isotope": "127I", "quadrupole_coupling_size_MHz": 215, "highest_NQR_line_MHz": 64.1}, "F": {"Vzz_1e21_V_per_m2": 21.5, "asymmetry": 0.05}}}, "ground_state": {"method": "r²SCAN+rVV10", "program": "dft", "energy_above_hull_meV_per_atom": 5, "magnetic_order": "none"}, "notes_on_the_results": {"notes": ["By Löwdin's projections, I's p orbital along the axis of Vzz holds 1.74 electrons, and the two across it 1.83 each on average. These counts move charge from anions to cations, so they compare only between sites with like neighbours, and to about 0.03 electron. In our tests an imbalance of under 0.2 electron followed the gradient poorly."]}, "run_times": {"this_property": ["r²SCAN+rVV10 single point with electric field gradients (4 atoms, 360 k-points): 20 s on 4 vCPUs (Intel Xeon).", "r²SCAN+rVV10 single point (4 atoms, 360 k-points): 24 s on 4 vCPUs (Intel Xeon).", "Together these used 2.9 vCPU-minutes."]}}